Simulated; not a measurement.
{"formula": "LaCeO2Cl2", "space_group": "P4mm", "property": "magnetic ordering temperature, exchange couplings and magnons", "method": {"name": "r²SCAN+U (U = 1 eV on Ce) fit to collinear orders' energies, with a classical Monte Carlo", "program": "The DFT code and UppASD 6.0.2", "known_error": "Our tests had too few crystals with such spins to give its error."}, "notes": ["These values belong to the calculated collinear order, which may well not be the real one, and another order would have others.", "The couplings are from the energies of collinear orders, with the relaxed crystal held. 16 runs were made, in cells of up to 24 atoms. The k-meshes have 24 to 54 points.", "The remaining notes are on the crystal's structure and ground state.", "In our tests on UO₂, CeO₂ and CeF₃, the gap in r²SCAN+U was about 1 to 3 eV too narrow (against the measured gaps in Chen and Kaltsoyannis, J. Phys. Chem. C 126, 11426, 2022; Lukens et al., Chemical Science, 2023; and Itoh et al., Journal of Luminescence, 2009).", "r²SCAN+U can choose the wrong magnetic order, or give one to a crystal that really has none."], "caution": "The crystal's structure or ground state is in some doubt; see the notes after the results.", "values": {"curie_temperature_K": null}, "structure": {"cell": {"a": 4.099, "c": 6.923}, "sites": [["La", "1a", 0, 0, 0], ["Ce", "1b", 0.5, 0.5, 0.3481], ["O", "2c", 0.5, 0, 0.1768], ["Cl", "1a", 0, 0, 0.5429], ["Cl", "1b", 0.5, 0.5, 0.8064]], "relaxed_in": "r²SCAN+U (U = 1 eV on Ce)", "starting_structure": "a calculated one from the Open Quantum Materials Database"}, "ground_state": {"method": "r²SCAN+U", "program": "dft", "energy_above_hull_meV_per_atom": 1, "magnetic_order": "ferromagnetic", "kind_of_order_is_decided_in_this_method": false}, "notes_on_the_results": {"notes": ["Because of the f moments of Ce, none of the figures below is given as a value.", "They are fitted to E = −Σ J e·e over pairs of unit vectors, so a positive J favours parallel spins. There are 5 couplings, out to 8.2 Å, which take in those of longer bonds. Of the couplings, 1 is too small to tell from none, and taken as none. The fit misses the energies by 0.00 meV per spin, where those energies span 0.04 meV per spin. The spins are Ce 1.0 μB, by the orders' net moments. Spin–orbit coupling is left out, and the functional describes the f moments of Ce badly, so what follows may be far from the truth.", "No coupling reaches 0.01 meV, so its spins are as good as free, and there are no values.", "The remaining notes are on the crystal's structure and ground state.", "The magnetic order is undecided, since the lowest states are too close to rank with confidence.", "The gap depends on the order: in r²SCAN+U and on the same k-points, another state, with opposed spins and no net moment, has a gap that is 0.15 eV wider."]}, "run_times": {"this_property": ["r²SCAN+U single point, 14 runs (spin-polarised): from 47 s (12 atoms, 36 k-points) to 3.5 min (24 atoms, 24 k-points) on 4 vCPUs (Intel Xeon), summing to 22 min.", "r²SCAN+U single point, 2 runs (24 atoms, 25 k-points, spin-polarised): 30 to 31 s each on 16 vCPUs (AMD EPYC).", "Together these used 1.7 vCPU-hours."]}}